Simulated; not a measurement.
{"formula": "Ti2TaPd9", "space_group": "P4/mmm", "property": "Bader charges", "method": {"name": "r²SCAN, with Bader's analysis of the density", "program": "our DFT code", "known_error": "In our tests on over 100 crystals, our DFT code's and VASP's mean charges of an element differed by 0.01 e in the median, and by about 0.3 e at most, in perchlorates, where our DFT code's match a calculation with all the electrons."}, "notes": ["A Bader charge is not an oxidation state: in a salt it's usually smaller, and in an alloy it also counts how the atoms share the space.", "Our own script averages the atoms' charges, and gives any maximum of the density on a bond between two like atoms of a non-metal or metalloid to those atoms.", "Electrons between the atoms, as in an electride, count as an atom's unless the density has a maximum there.", "The values leave out spin–orbit coupling.", "The remaining notes are on the crystal's structure and ground state.", "r²SCAN can give a metal moments that are too large, or that the real one lacks, and can choose the wrong order."], "values": {"mean_charges_e": {"Ti": 1.53, "Ta": 1.6, "Pd": -0.52}, "mean_basin_volumes_Å3": {"Ti": 9.8, "Ta": 12.9, "Pd": 16.4}}, "structure": {"cell": {"a": 3.915, "c": 11.722}, "sites": [["Ti", "2g", 0, 0, 0.339], ["Ta", "1a", 0, 0, 0], ["Pd", "1c", 0.5, 0.5, 0], ["Pd", "2e", 0, 0.5, 0.5], ["Pd", "2h", 0.5, 0.5, 0.3321], ["Pd", "4i", 0, 0.5, 0.1655]], "relaxed_in": "r²SCAN", "starting_structure": "a calculated one from the Alexandria database"}, "ground_state": {"method": "r²SCAN", "program": "our DFT code", "energy_above_hull_meV_per_atom": 51, "magnetic_order": "antiferromagnetic"}, "run_times": {"this_property": ["Our DFT code, r²SCAN single point with Bader charges (24 atoms, 243 k-points, spin-polarised): 86 s on 16 vCPUs (AMD EPYC)."]}}